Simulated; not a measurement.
{"material": "amorphous SiO₂/largely crystalline HfO₂ with an oxide layer of 75% Zr and 25% Y", "family": "dipole layers between amorphous silica and largely crystalline hafnia", "design": {"dopant": "Y", "codopant": "Zr", "share": 75}, "added_cations_1e14_per_cm2": {"Y": 1.81, "Zr": 5.44}, "method": "Learned potentials made this structure. NEP89 quenched the two films, and PET-MAD relaxed them, and then, with every mass set to 25 u, melted the middle of the stack at 5000 K, held it at 3200 K for 4.5 ps, cooled it to 1400 K in 9 ps and then to 100 K, and relaxed it. r²SCAN at 500 eV (PAW, Γ point, dipole correction) then relaxed it for up to 12 steps, towards 0.12 eV/Å. Atoms tagged 0 stayed where the potentials put them, and those tagged 2 moved as one body. The undoped stacks' and crystalline oxides' values were calculated beforehand in the DFT code, with the same PAW files. A threshold shift is the vacuum step of a blank, which is the same stack with a layer of HfO₂, less this stack's.", "check_against_measurements": "This method missed its check: for six elements, differences between mean shifts were 0.32 V off, where 0.25 was allowed and predicting no change gives 0.44. That supports a large change's direction, and not its size. The other quantities are unchecked. Measured with Y alone, in other stacks: −0.14 V for 0.1 nm of its oxide, and −0.22 V for 0.7 nm (Zheng et al., IEEE Transactions on Electron Devices, 2022). No measured shift was compared for Zr.", "limits": "There is no silicon channel, gate metal or fixed charge, and the layer was put at the interface by hand. The potentials have no explicit long-range electrostatics. PET-MAD's energies favour large dipoles more than r²SCAN's do, so it probably exaggerates differences between layers. The slab's free faces can set its gap. The melt's height is fixed by an assumed volume for each oxide, which the added thickness mostly repeats.", "note": "This is one small glass. Its step scatters from glass to glass by 0.6 to 1.2 V, depending on the layer, so only the mean of many is a prediction. A state's shares are as the DFT code divides it among the atoms, and another division would give other shares.", "zero_of_the_shifts": "The blank only adds HfO₂ to HfO₂, which should shift nothing, yet its vacuum step lies 0.26 ± 0.05 V from that of the stack with no layer, for an unknown cause. So the zero of these shifts is unsure by about that much, and those from the blank were mostly more negative than the measured ones. This layer's mean shift is negative from the blank and positive from the stack with no layer, so the calculation doesn't show which way it moves a threshold.", "threshold_shift_of_all_cells_V": {"mean": -0.12, "standard_error": 0.061, "cells": 127, "mean_from_the_stack_with_no_layer": 0.141}, "r2SCAN": {"vacuum_step_hafnia_less_silica_eV": -1.21, "slab_gap_eV": 4.32, "highest_filled_state_shares": {"Si": 0.0, "O": 0.95, "Hf": 0.03, "Zr": 0.01, "Y": 0.01}, "lowest_empty_state_shares": {"Si": 0.01, "O": 0.35, "Hf": 0.12, "Zr": 0.41, "Y": 0.12}, "threshold_shift_V": -0.208, "largest_force_left_eV_per_angstrom": 0.274, "dopants": {"Y": {"effective_coordination_number": 4.47, "oxygen_bond_angstrom": 2.254, "share_of_its_oxygens_on_Si": 0.22, "share_of_its_oxygens_on_Hf": 0.67}, "Zr": {"effective_coordination_number": 5.19, "oxygen_bond_angstrom": 2.08, "share_of_its_oxygens_on_Si": 0.35, "share_of_its_oxygens_on_Hf": 0.58}}, "Si_O_Si_bridges": 42, "oxygens_on_one_Si": 12, "O_O_bonds": 0}, "structure_from_the_learned_potentials": {"cell_angstrom": [10.5, 10.5, 29.0], "elements": "Si O O Si Si Si Si O O Si Si O Si O O O O O O Si O O Si O O O O Si O Si O Si O O O O O O Si O O O Si O Si O Si Si O Si O Si Si O O Si O O O O O O O Si O Si O O O O O O O O O Hf Hf Hf O O O Hf O Hf O Hf O Hf Hf Hf O O O Hf O O Hf Hf O O Hf Hf O O O Hf O O Hf O O Hf O O O O O Hf Hf O O Hf O O Hf O O Hf Hf O O O O O O O O O O O Hf O O O O O O Zr Zr Zr O O O Y Y O Zr O O O Zr O O O Zr O O", "tags": "00011000001101010111011001100101111101110100111110001101111001001010101012121222221222212211211211212121112211121121212211221222211121121121112211111111111111111111111", "positions_angstrom": [[0.76, 0.581, 5.818], [4.452, 4.374, 7.984], [8.65, 3.185, 6.707], [4.249, 3.196, 11.933], [9.196, 4.662, 10.5], [4.683, 7.5, 6.518], [5.706, 1.906, 5.911], [0.191, 9.733, 6.525], [2.17, 0.05, 5.166], [8.631, 1.666, 6.118], [7.006, 6.756, 10.68], [4.244, 7.833, 10.343], [9.533, 9.768, 7.668], [7.671, 8.696, 19.362], [4.379, 6.017, 5.905], [8.519, 6.134, 10.791], [1.183, 1.844, 6.744], [1.85, 0.018, 10.83], [8.161, 3.489, 11.001], [8.031, 0.134, 13.565], [5.341, 3.475, 5.646], [5.597, 9.976, 9.166], [7.292, 2.936, 12.264], [3.704, 10.429, 7.421], [3.813, 7.754, 7.874], [4.468, 10.056, 11.502], [9.796, 7.236, 13.454], [9.352, 4.511, 7.311], [2.787, 3.875, 6.007], [2.312, 7.789, 14.475], [4.206, 8.718, 5.527], [7.749, 1.243, 16.334], [10.292, 9.946, 9.107], [10.443, 4.701, 11.558], [8.026, 0.63, 17.835], [6.698, 9.811, 13.218], [7.197, 1.58, 5.368], [6.712, 8.376, 10.95], [3.25, 4.334, 9.111], [6.058, 6.004, 11.738], [8.646, 0.603, 7.361], [3.756, 3.849, 10.552], [1.56, 3.396, 6.955], [2.054, 3.38, 8.5], [3.133, 7.392, 9.259], [4.113, 4.194, 13.193], [10.391, 8.638, 12.933], [3.341, 0.634, 11.028], [1.804, 8.288, 9.394], [7.62, 7.162, 7.666], [9.89, 1.242, 5.125], [4.726, 0.668, 8.451], [5.314, 9.054, 10.487], [3.245, 1.831, 12.173], [8.622, 8.436, 7.663], [0.881, 9.36, 10.147], [6.874, 6.705, 9.043], [3.856, 1.321, 9.648], [5.759, 2.612, 11.778], [9.582, 4.357, 8.907], [0.354, 4.46, 6.676], [0.107, 8.603, 11.333], [4.675, 0.869, 5.191], [4.265, 4.461, 6.36], [7.996, 1.581, 12.834], [3.661, 10.243, 5.796], [2.704, 5.845, 9.342], [8.454, 5.859, 7.082], [1.401, 8.89, 13.591], [5.608, 1.663, 7.528], [7.996, 0.147, 15.19], [6.298, 7.531, 6.779], [10.028, 8.558, 20.25], [6.592, 1.595, 23.873], [4.896, 8.558, 20.148], [5.154, 1.594, 22.347], [6.282, 1.767, 18.731], [10.409, 5.089, 22.343], [6.266, 10.342, 22.06], [9.037, 5.088, 23.811], [3.74, 6.849, 21.868], [10.404, 1.593, 22.344], [1.17, 4.803, 16.502], [5.151, 8.595, 22.353], [3.738, 10.347, 21.864], [7.739, 10.342, 23.445], [8.998, 3.333, 21.86], [3.399, 6.929, 19.732], [7.742, 6.841, 23.445], [7.742, 3.338, 23.443], [7.319, 6.742, 17.578], [10.192, 1.611, 20.068], [3.781, 8.599, 23.825], [8.814, 3.369, 19.742], [4.936, 5.07, 20.203], [8.992, 6.843, 21.86], [3.557, 10.348, 19.73], [5.985, 8.45, 18.29], [1.34, 8.594, 23.872], [10.136, 5.046, 20.182], [2.489, 6.843, 23.449], [9.03, 10.35, 19.646], [6.275, 3.342, 22.052], [7.391, 3.445, 18.287], [4.901, 3.354, 18.294], [3.512, 3.33, 19.797], [1.026, 3.341, 22.052], [6.598, 5.089, 23.873], [1.014, 5.032, 18.543], [7.186, 4.029, 13.455], [10.124, 3.325, 18.109], [2.491, 3.341, 23.446], [4.904, 1.662, 20.253], [5.214, 10.431, 18.425], [1.018, 6.843, 22.059], [2.383, 8.748, 19.474], [1.016, 10.344, 22.058], [8.824, 6.928, 19.709], [2.487, 10.344, 23.449], [9.033, 8.593, 23.815], [2.06, 8.26, 15.999], [10.283, 3.39, 15.981], [3.782, 1.594, 23.821], [3.747, 3.34, 21.863], [6.099, 5.076, 18.523], [6.267, 6.844, 22.061], [1.345, 5.091, 23.872], [10.403, 8.594, 22.345], [5.158, 5.091, 22.348], [0.101, 10.144, 18.291], [2.178, 3.304, 18.283], [5.616, 9.14, 16.363], [8.988, 10.344, 21.858], [4.843, 6.788, 18.275], [6.136, 1.563, 16.525], [6.593, 8.592, 23.875], [2.377, 1.488, 20.011], [7.599, 5.296, 19.882], [1.34, 1.597, 23.874], [7.692, 1.587, 20.128], [0.848, 8.287, 17.617], [2.785, 0.372, 17.738], [3.786, 5.092, 23.817], [9.032, 1.588, 23.818], [3.885, 7.648, 14.005], [0.746, 1.617, 16.187], [9.772, 8.278, 16.219], [5.446, 8.841, 14.419], [1.076, 1.529, 18.363], [0.14, 5.316, 13.455], [2.414, 5.101, 20.06], [0.934, 3.455, 14.172], [6.851, 7.173, 14.588], [1.954, 1.26, 14.369], [3.053, 4.408, 15.359], [3.873, 10.292, 14.682], [8.521, 6.899, 15.861], [9.368, 5.176, 15.094], [3.39, 2.226, 15.536], [10.05, 6.657, 18.137], [4.323, 0.597, 16.436], [2.076, 6.708, 18.177], [5.034, 5.166, 15.547], [9.474, 9.946, 13.228], [5.84, 5.442, 13.765], [1.818, 6.242, 14.116], [8.489, 2.573, 15.887]]}, "structure_after_r2SCAN": {"cell_angstrom": [10.5, 10.5, 29.0], "elements": "Si O O Si Si Si Si O O Si Si O Si O O O O O O Si O O Si O O O O Si O Si O Si O O O O O O Si O O O Si O Si O Si Si O Si O Si Si O O Si O O O O O O O Si O Si O O O O O O O O O Hf Hf Hf O O O Hf O Hf O Hf O Hf Hf Hf O O O Hf O O Hf Hf O O Hf Hf O O O Hf O O Hf O O Hf O O O O O Hf Hf O O Hf O O Hf O O Hf Hf O O O O O O O O O O O Hf O O O O O O Zr Zr Zr O O O Y Y O Zr O O O Zr O O O Zr O O", "tags": "00011000001101010111011001100101111101110100111110001101111001001010101012121222221222212211211211212121112211121121212211221222211121121121112211111111111111111111111", "positions_angstrom": [[0.76, 0.581, 5.818], [4.452, 4.374, 7.984], [8.65, 3.185, 6.707], [4.328, 3.26, 11.949], [9.265, 4.775, 10.47], [4.683, 7.5, 6.518], [5.706, 1.906, 5.911], [0.191, 9.733, 6.525], [2.17, 0.05, 5.166], [8.631, 1.666, 6.118], [7.005, 6.711, 10.619], [4.15, 7.844, 10.345], [9.533, 9.768, 7.668], [7.786, 8.797, 19.05], [4.379, 6.017, 5.905], [8.559, 6.234, 10.732], [1.183, 1.844, 6.744], [1.889, 0.064, 10.764], [8.229, 3.63, 10.995], [8.255, 0.204, 13.236], [5.341, 3.475, 5.646], [5.583, 9.948, 9.123], [7.36, 3.053, 12.228], [3.704, 10.429, 7.421], [3.813, 7.754, 7.874], [4.489, 10.072, 11.445], [9.936, 7.415, 13.449], [9.352, 4.511, 7.311], [2.787, 3.875, 6.007], [2.654, 7.917, 14.177], [4.206, 8.718, 5.527], [7.776, 1.139, 15.929], [10.279, 9.996, 9.1], [10.569, 4.906, 11.426], [8.027, 0.55, 17.432], [7.028, 9.859, 12.686], [7.197, 1.58, 5.368], [6.624, 8.292, 10.876], [3.248, 4.34, 9.115], [6.088, 5.902, 11.654], [8.646, 0.603, 7.361], [3.779, 3.917, 10.577], [1.56, 3.396, 6.955], [2.054, 3.38, 8.5], [3.082, 7.389, 9.225], [4.238, 4.212, 13.256], [10.614, 8.758, 12.859], [3.382, 0.674, 10.993], [1.782, 8.333, 9.264], [7.62, 7.162, 7.666], [9.89, 1.242, 5.125], [4.726, 0.668, 8.451], [5.266, 9.027, 10.429], [3.311, 1.885, 12.118], [8.622, 8.436, 7.663], [0.916, 9.402, 10.078], [6.85, 6.634, 8.997], [3.895, 1.376, 9.627], [5.834, 2.673, 11.749], [9.582, 4.357, 8.907], [0.354, 4.46, 6.676], [0.201, 8.588, 11.26], [4.675, 0.869, 5.191], [4.265, 4.461, 6.36], [8.164, 1.729, 12.726], [3.661, 10.243, 5.796], [2.658, 5.844, 9.311], [8.454, 5.859, 7.082], [1.664, 9.064, 13.386], [5.608, 1.663, 7.528], [7.975, -0.028, 14.839], [6.298, 7.531, 6.779], [10.188, 8.612, 19.75], [6.718, 1.69, 23.389], [4.998, 8.651, 19.709], [5.28, 1.689, 21.863], [6.369, 1.841, 18.261], [10.536, 5.184, 21.859], [6.392, 10.438, 21.576], [9.163, 5.183, 23.327], [3.866, 6.944, 21.384], [10.53, 1.688, 21.86], [1.356, 4.789, 15.966], [5.278, 8.69, 21.869], [3.864, 10.442, 21.381], [7.865, 10.437, 22.961], [9.124, 3.429, 21.376], [3.557, 6.968, 19.271], [7.868, 6.936, 22.962], [7.869, 3.434, 22.959], [7.551, 6.96, 17.21], [10.3, 1.719, 19.626], [3.907, 8.694, 23.341], [8.869, 3.51, 19.272], [5.049, 5.124, 19.647], [9.118, 6.939, 21.377], [3.648, 10.409, 19.279], [6.156, 8.55, 17.889], [1.466, 8.689, 23.388], [10.254, 5.173, 19.695], [2.615, 6.939, 22.966], [9.143, 10.424, 19.215], [6.401, 3.437, 21.568], [7.451, 3.499, 17.782], [4.898, 3.436, 17.697], [3.632, 3.435, 19.336], [1.152, 3.436, 21.568], [6.724, 5.185, 23.389], [1.109, 5.133, 18.05], [7.226, 4.121, 13.434], [10.222, 3.44, 17.683], [2.617, 3.436, 22.962], [5.02, 1.796, 19.77], [5.294, 10.499, 18.013], [1.144, 6.938, 21.575], [2.497, 8.778, 19.044], [1.142, 10.44, 21.575], [8.94, 7.006, 19.189], [2.613, 10.44, 22.965], [9.159, 8.689, 23.332], [2.435, 8.412, 15.706], [10.302, 3.409, 15.576], [3.908, 1.689, 23.338], [3.874, 3.435, 21.38], [6.198, 5.175, 17.852], [6.393, 6.94, 21.578], [1.472, 5.186, 23.388], [10.529, 8.689, 21.861], [5.284, 5.186, 21.864], [0.224, 10.273, 17.914], [2.341, 3.407, 17.749], [5.767, 9.175, 15.979], [9.115, 10.439, 21.374], [4.996, 6.924, 17.834], [6.187, 1.548, 16.072], [6.719, 8.688, 23.391], [2.501, 1.604, 19.554], [7.736, 5.37, 19.315], [1.466, 1.692, 23.39], [7.795, 1.708, 19.636], [1.108, 8.434, 17.25], [2.831, 0.346, 17.337], [3.912, 5.188, 23.333], [9.158, 1.683, 23.334], [4.235, 7.617, 13.752], [0.828, 1.681, 15.855], [10.087, 8.546, 15.864], [5.77, 8.952, 13.998], [1.17, 1.603, 17.964], [0.428, 5.406, 13.324], [2.494, 5.162, 19.594], [0.778, 3.345, 13.742], [7.054, 7.233, 14.297], [1.842, 1.309, 13.99], [3.514, 4.081, 15.801], [4.162, 10.242, 14.2], [8.856, 7.113, 15.506], [9.498, 5.276, 14.852], [3.447, 2.068, 15.169], [10.211, 6.745, 17.588], [4.396, 0.456, 16.013], [2.257, 6.736, 17.694], [5.484, 5.176, 15.709], [9.803, 10.178, 13.066], [5.909, 5.554, 13.711], [2.008, 6.486, 13.719], [8.612, 2.4, 15.473]]}, "run_times": ["melt and quench of 2 cells with the learned potential PET-MAD, 64 runs (167 atoms): 2,131 to 6,857 s each on 4 vCPUs (AMD EPYC, Intel Xeon).", "r²SCAN relaxation, 127 runs (167 atoms): 118 to 1,053 s each on 16 vCPUs (AMD EPYC, Intel Xeon).", "HSE06 single point, 4 runs (167 atoms): 379 to 1,100 s each on 16 vCPUs (AMD EPYC)."]}